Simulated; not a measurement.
{"formula": "La6Co13Sn", "space_group": "I4/mcm", "property": "Mössbauer parameters", "of": {"nucleus": "119Sn"}, "method": {"name": "r²SCAN", "program": "dft", "known_error": "In our tests its isomer shifts missed 27 measured ones by 0.12 mm/s on average, and its splittings were typically a quarter off, and too large for tin(II)."}, "notes": ["The parameters are for atoms at rest. Velocities are for the γ ray of 23.87 keV. The splitting has the sign of eQVzz, for the excited level's tabulated quadrupole moment Q of −132 mb (Stone, IAEA, INDC(NDS)-0833, 2021).", "The hyperfine field rests on the calculated magnetic order, leaves out its orbital and dipolar parts, and isn't given as a value. At Sb in Pd₂MnSb it was 15% too large (Phys. Rev. C 13, OSTI 7362589).", "The isomer shift is against CaSnO₃ or SnO₂, from the density at the nucleus by a straight line that is fitted to the measured shifts of 27 sites. How well it ranks similar crystals hasn't been tested.", "Spin–orbit coupling is left out, which can move the gradients at and beside Sn. In our tests it moved some heavy elements' by next to nothing, and Bi's in Bi₂Se₃ by over half.", "The gradients are those of the magnetic state, whose order, uneven filling of the orbitals or slight distortion can give a site a gradient or an asymmetry that the structure's symmetry forbids.", "The remaining notes are on the crystal's structure and ground state.", "r²SCAN puts the magnetic metals Cr, Fe and Co too low in energy beside many of their compounds, so one that has been made can seem unstable, most of all where that element is among its competing phases.", "r²SCAN can give a metal moments that are too large, or that the real one lacks, and can choose the wrong order."], "values": {"sites": {"Sn": {"isomer_shift_mm_per_s": 1.82, "quadrupole_splitting_mm_per_s": 0.08, "Vzz_1e21_V_per_m2": -1.02, "asymmetry": 0, "Vzz_axis": "along c (towards a neighbouring La)", "contact_hyperfine_field_T": null}}}, "structure": {"cell": {"a": 7.942, "c": 24.147}, "sites": [["La", "8f", 0, 0, 0.1031], ["La", "16l", 0.1572, 0.6572, 0.1831], ["Co", "4d", 0, 0.5, 0], ["Co", "16k", 0.0641, 0.2094, 0], ["Co", "16l", 0.1122, 0.6122, 0.4143], ["Co", "16l", 0.1792, 0.6792, 0.0546], ["Sn", "4a", 0, 0, 0.25]], "relaxed_in": "r²SCAN", "starting_structure": "a calculated one from the Materials Project"}, "ground_state": {"method": "r²SCAN", "program": "dft", "energy_above_hull_meV_per_atom": 11, "magnetic_order": "ferromagnetic"}, "notes_on_the_results": {"notes": ["At Sn the calculation gives a contact hyperfine field of −11.2 T, counted as positive along the crystal's net spin moment.", "By Löwdin's projections, Sn's valence shell holds 1.36 s and 3.21 p electrons, of which the p orbital along the axis of Vzz holds 1.08 electrons, and the two across it 1.07 each on average. These counts move charge from anions to cations, so they compare only between sites with like neighbours, and to about 0.03 electron. In our tests an imbalance of under 0.2 electron followed the gradient poorly. In a few test crystals an s electron was worth about +3.6 mm/s of shift, and a p electron −0.4."]}, "run_times": {"this_property": ["r²SCAN single point with electric field gradients, 2 runs (40 atoms, spin-polarised): 2.5 min (72 k-points) and 4.0 min (147 k-points) on 16 vCPUs (AMD EPYC).", "r²SCAN single point (40 atoms, 128 k-points, spin-polarised): 6.0 min on 16 vCPUs (AMD EPYC).", "Together these used 3.3 vCPU-hours."]}}